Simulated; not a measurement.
{"formula": "Gd5CoSb2", "space_group": "Pnma", "property": "orbital make-up of the electronic states", "method": {"name": "r²SCAN+rVV10, with Löwdin's projections of the states", "program": "our DFT code", "known_error": "In our tests on 61 crystals, our DFT code and VASP agreed within 0.05 eV on a centre and 1 point on a share nine times in ten, but another choice of orbitals often changes a share by 10 to 60% of itself, and typically moves a centre by 0.1 eV, or by 0.3 for an early metal's d and 0.7 for a metal's p."}, "notes": ["Our DFT code projects the states on free atoms' orbitals, made orthogonal by Löwdin's method, and our own script averages over energy, so counts and shares are approximate.", "A shell's centre is the mean energy of the middle 80% of its filled states, over all its element's atoms, and its marks are the means around their 10% and 90% points. Its count includes its share of the bonds, so a formally empty shell has one too.", "r²SCAN puts Gd's filled 4f states about 3 eV too high, and its empty ones too low.", "Energies are from the Fermi level, and states are counted down to −12 eV, or −17 for Gd 5d, Sb 5s and Sb 5p. A shell may have gaps between its marks, so its centre is a mean and needn't be a level. Weight in a distant band can pull a mark far out, and the centre too.", "Densities of states are of both spins, and are converged to about 5%, except beside narrow peaks and in dips. Those at the Fermi level are averaged over about 0.1 eV, so beside a steep edge they take in its tail.", "The rest of the states lies in shells that aren't named, such as most elements' outer s, or in no orbital, as between the atoms. Most metals' empty p shells aren't projected on, so their neighbours' counts and shares take in part of that weight.", "The d shell of Gd is wide enough to take in part of the neighbours' states, so its weight in the filled states and at the Fermi level can be too high.", "These states are calculated without spin–orbit coupling, which would split Gd 4f and Sb 5p.", "The remaining notes are on the crystal's structure and ground state.", "r²SCAN+rVV10 can give a metal moments that are too large, or that the real one lacks, and can choose the wrong order."], "structure": {"cell": {"a": 12.084, "b": 9.003, "c": 7.922}, "sites": [["Gd", "4c", 0.0022, 0.25, 0.0529], ["Gd", "4c", 0.1933, 0.25, 0.6198], ["Gd", "4c", 0.2947, 0.25, 0.1524], ["Gd", "8d", 0.067, 0.5416, 0.3145], ["Co", "4c", 0.015, 0.25, 0.4183], ["Sb", "8d", 0.1731, 0.0083, 0.9253]], "relaxed_in": "r²SCAN+rVV10", "starting_structure": "a calculated one from the Open Quantum Materials Database"}, "values": {"filled_shells": {"Gd 5d": {"electrons_per_atom": 2.2, "centre_eV": -2.1, "lower_mark_eV": -5.3, "upper_mark_eV": -0.4}, "Gd 4f": {"electrons_per_atom": 7.0, "centre_eV": -5.69, "lower_mark_eV": -5.8, "upper_mark_eV": -5.6}, "Co 3d": {"electrons_per_atom": 7.8, "centre_eV": -2.25, "lower_mark_eV": -3.0, "upper_mark_eV": -1.1}, "Sb 5s": {"electrons_per_atom": 1.5, "centre_eV": -9.82, "lower_mark_eV": -10.2, "upper_mark_eV": -8.9}, "Sb 5p": {"electrons_per_atom": 3.8, "centre_eV": -3.02, "lower_mark_eV": -4.3, "upper_mark_eV": -1.8}}, "states_at_the_fermi_level_per_eV_per_atom": 0.51, "mean_states_per_eV_per_atom_in_ranges_from_the_fermi_level": {"−1.5 to 0 eV": 0.53, "−0.3 to 0 eV": 0.48, "0 to 0.3 eV": 0.65, "0 to 1.5 eV": 2.12}, "shares_at_the_fermi_level_percent": {"Gd 5d": 68, "Co 3d": 7, "Sb 5p": 4, "Gd 4f": 4, "the rest": 16}, "states_at_the_fermi_level_per_eV_per_atom_of_its_element": {"Gd 5d": 0.55, "Gd 4f": 0.032, "Co 3d": 0.29, "Sb 5s": 0.007, "Sb 5p": 0.084}}, "ground_state": {"method": "r²SCAN+rVV10", "program": "our DFT code", "energy_above_hull_meV_per_atom": 0, "magnetic_order": "ferrimagnetic"}, "notes_on_the_results": {"notes": ["Within 1.5 eV of the Fermi level the density of states, per eV and atom and averaged over about 0.1 eV, is highest (10.62) at the upper end of that range. Within 1.5 eV of the Fermi level it is lowest (0.41) at −0.30 eV."]}, "run_times": {"this_property": ["Our DFT code, r²SCAN+rVV10 single point with density of states (32 atoms, 60 k-points, 432-point k-mesh for the density of states, spin-polarised): 11 min on 16 vCPUs (AMD EPYC)."]}}